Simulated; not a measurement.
{"formula": "Sr2GaNbO6", "space_group": "Fm-3m", "property": "spin–orbit splittings at the band edges", "method": {"name": "r²SCAN with spin–orbit coupling", "program": "dft", "known_error": "In our tests on 11 semiconductors with no atom heavier than tellurium, r²SCAN's split-off energies were typically 5% under the measured ones (in Carrier and Wei, arXiv:cond-mat/0403409), while its gaps are usually too narrow, and its spin splittings have had only one test against measurement (Sakano et al., arXiv:1205.3005)."}, "notes": ["The bands, and so the gap, were made self-consistent with spin–orbit coupling, with no atom moved.", "The crystal has an inversion, which with time reversal keeps every level twofold, so no band's spins are split.", "The remaining notes are on the crystal's structure and ground state.", "In a wide-gap oxide of Ti, V, Nb, Ta, Mo or W, the gap in r²SCAN is typically 0 to 15% below the measured edge of absorption, by our tests."], "structure": {"cell": {"a": 7.893}, "sites": [["Sr", "8c", 0.25, 0.25, 0.25], ["Ga", "4a", 0, 0, 0], ["Nb", "4b", 0.5, 0.5, 0.5], ["O", "24e", 0.2497, 0, 0]], "relaxed_in": "r²SCAN", "starting_structure": "a calculated one from the Materials Project"}, "values": {"r²SCAN_gap_without_the_coupling_eV": 3.81, "r²SCAN_gap_with_the_coupling_eV": 3.77, "valence_top_at": "Γ", "conduction_bottom_at": "Γ", "valence_split_off_energy_eV": 0.018, "valence_spin_splitting_meV": 0, "valence_spin_splitting_coefficient_α_eV_Å": 0, "conduction_split_off_energy_eV": 0.1, "conduction_spin_splitting_meV": 0, "conduction_spin_splitting_coefficient_α_eV_Å": 0}, "measured": ["Measured on Sr2GaNbO6 (I4/m): band gap 3.8 eV (powder, diffuse reflectance)."], "ground_state": {"method": "r²SCAN", "program": "dft", "energy_above_hull_meV_per_atom": 0, "magnetic_order": "none"}, "notes_on_the_results": {"notes": ["Without the coupling, the valence edge at Γ is a threefold level. With it, the edge there is fourfold, counting spins, and a twofold level lies 18 meV lower, which is the split-off energy.", "Without the coupling, the conduction edge at Γ is a threefold level. With it, the edge there is fourfold, counting spins, and a twofold level lies 102 meV higher, which is the split-off energy."]}, "run_times": {"this_property": ["r²SCAN+SOC single point with band energies (10 atoms, 4×4×4 k-mesh, with a search for the band edges over many further k-points): 7 s on 16 vCPUs (AMD EPYC)."]}}